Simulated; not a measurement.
{"formula": "MoSi2", "space_group": "P6_222", "property": "a dopant's or impurity's charge states, levels and formation energy", "of": {"defect": "Bi on Si's site"}, "series": ["Guests on Si's site in MoSi2 (P6_222)", "Bi on Si's site in different crystals"], "results": {"r²SCAN": {"method": {"name": "r²SCAN supercell at one k-point, searched from several starting structures in PBEsol, corrected for its size, and set against HSE06's band edges, with the energies of the states that are stable or nearly so from a larger supercell of 162 atoms at four k-points", "program": "VASP 6.6.1 for the supercells and the alignment of the band edges, and our DFT code for the host's permittivities, gap in HSE06 and competing phases, with our own scripts for the search, the relaxations and the size correction", "known_error": "As it's run here, 16 levels of single donors were 0.12 eV from measured ones on average, or 39% of their mean depth. It gave no value for 4 more, which may be the harder ones. For impurities of all sorts it missed our pass mark in Ge, since it lacked over a fifth of the levels and it often mistook the change from one guest to another: 29 levels were 24% of the gap off on average, and mostly too high. The tests of the method as it's run here weren't blind: the calculation, and our rules for which values count, were refined after results on those cases had been seen, though nothing was fitted to them. With earlier builds and no larger supercell, a blind test missed our pass mark on 20 donors, whose depths were 0.15 eV from measured ones on average (75% of the mean depth). Formation energies were checked only for 8 interstitial 3d metals in Si, and were 0.43 eV (16%) from measured ones on average, and mostly too low.", "formation_energies": "They are VASP's, all lowered by 0.05 eV, which is our DFT code's difference from it on single points at a charge of +1, each with its own elements. That is because VASP's PAW files here are lighter."}, "values": {"host_band_gap_in_HSE06_eV": 0.54, "stable_charges": [1, 0], "further_charges_may_be_stable": true, "transition_levels": [{"charges": "+1/0", "rests_on": "a hydrogen-like model with r²SCAN's band mass", "above_valence_band_eV": 0.54, "below_conduction_band_eV": 0.0, "kind": "shallow donor"}], "formation_energy_with_fermi_level_at_valence_band_top_eV": {"+1": 4.06, "0": 4.6}, "formation_energy_with_fermi_level_in_mid_gap_eV": 4.33, "growth_for_these_energies": {"favours_the_defect": "most", "chemical_potentials_from_elements_at_0_K_eV": {"Bi": 0.0, "Si": -0.49}, "in_equilibrium_with": ["elemental Bi", "solid Mo₅Si₃ from the Materials Project"]}}, "bader_charges": {"method": "Bader's partition of r²SCAN's density in our DFT code, on VASP's structures and spins, in units of e. They are usually much smaller than formal charges.", "doubt": "For this defect, or for many in silicon, our DFT code warned of the partition, or left some electrons in basins without a nucleus. So all these charges may be far off.", "by_the_cell's_charge": {"+1": {"guest": 0.01, "atom_that_it_replaces": -0.09, "nearest_neighbours": [{"element": "Mo", "count": 5, "mean_charge": 0.18, "in_the_perfect_crystal": 0.18}, {"element": "Si", "count": 9, "mean_charge": -0.1, "in_the_perfect_crystal": -0.09}]}}}, "second_code": {"method": "Our DFT code repeated the stable states in r²SCAN as single points on VASP's structures and spins, with its own PAW files and its own energies of the elements. It then searched each for a lower electronic state, with the spin free and the atoms held. The structures, the band edges, any change in a larger supercell and any hydrogen-like estimate are taken from the first calculation, so those aren't checked.", "formation_energy_from_the_elements_in_mid_gap": {"VASP_eV": 4.87, "dft_eV": 4.82, "difference_as_percent": -1.1}, "search_by_charge": {"+1": "It found no state more than 0.05 eV lower."}}}, "HSE06": {"method": {"name": "HSE06 supercell at one k-point, with the atoms relaxed from where r²SCAN left them after a search in PBEsol, and corrected for its size, with r²SCAN's changes of energy in a larger supercell of 162 atoms at four k-points", "program": "Our DFT code, after the semilocal runs in VASP 6.6.1, with our own scripts for the search, the relaxations and the size correction", "known_error": "As it's run here, 19 levels of single donors were 0.10 eV from measured ones on average, or 32% of their mean depth. It gave no value for 1 more, which may be the harder ones. For impurities of all sorts it missed our pass mark in Ge, since it lacked over a fifth of the levels and it often mistook the change from one guest to another: 30 levels were 24% of the gap off on average, and mostly too high. The tests of the method as it's run here weren't blind: the calculation, and our rules for which values count, were refined after results on those cases had been seen, though nothing was fitted to them. With an earlier build of VASP, no larger supercell and the atoms held, a blind test missed our pass mark on 20 donors, whose depths were 0.13 eV from measured ones on average (59% of the mean depth)."}, "values": {"host_band_gap_eV": 0.54, "stable_charges": [1, 0], "further_charges_may_be_stable": true, "transition_levels": [{"charges": "+1/0", "above_valence_band_eV": 0.5, "below_conduction_band_eV": 0.03, "doubt": "One of its states may have a widely spread carrier, so it is less sure"}]}}, "DD-RSH-CAM": {"method": {"name": "DD-RSH-CAM supercell at one k-point, with the atoms relaxed from where r²SCAN left them after a search in PBEsol, and corrected for its size, with r²SCAN's changes of energy in a larger supercell of 162 atoms at four k-points", "program": "Our DFT code, after the semilocal runs in VASP 6.6.1, with our own scripts for the search, the relaxations and the size correction", "known_error": "As it's run here, 20 levels of single donors were 0.15 eV from measured ones on average, or 50% of their mean depth, and mostly too deep. For impurities of all sorts it missed our pass mark in Ge, since it lacked over a fifth of the levels and it often mistook the change from one guest to another: 30 levels were 23% of the gap off on average, and mostly too high. The tests of the method as it's run here weren't blind: the calculation, and our rules for which values count, were refined after results on those cases had been seen, though nothing was fitted to them. With an earlier build of VASP, no larger supercell and the atoms held, a blind test missed our pass mark on 17 donors, whose depths were 0.19 eV from measured ones on average (79% of the mean depth)."}, "values": {"host_band_gap_eV": 0.36, "stable_charges": [1, 0], "further_charges_may_be_stable": true, "transition_levels": [{"charges": "+1/0", "rests_on": "a hydrogen-like model with r²SCAN's band mass", "above_valence_band_eV": 0.36, "below_conduction_band_eV": 0.0, "kind": "shallow donor"}]}}}, "agreement": "The functionals r²SCAN, HSE06 and DD-RSH-CAM agree that this defect can turn positive (a donor level), and that it is stable at a charge of +1 and 0. A level counts here however deep it is, and needn't dope the crystal. Further charges may be stable in each. The one level that can be compared is (+1/0): r²SCAN, HSE06 and DD-RSH-CAM put it 100%, 93% and 100% of the way up their gaps, and differ by 7% of the gap. In r²SCAN and DD-RSH-CAM it is taken as shallow, with a hydrogen-like model's depth. These results aren't independent: the hybrids start from r²SCAN's structures and spins, or from each other's, and try no other charge, and r²SCAN takes HSE06's band edges.", "formation_energy_from_the_elements_in_mid_gap": {"about": "The guest comes from its element at 0 K, and any atom that it replaces returns to its own, so no compound limits their chemical potentials. The Fermi level is in the middle of HSE06's gap, and each method has its own lowest charge there. The elements have r²SCAN's structures and magnetic orders in each method, but for weak moments and moves worth under 0.05 eV, and any change that r²SCAN found in a larger supercell is added in each. Unless it's noted otherwise, the r²SCAN and rev-vdW-DF2 values are VASP's, shifted by our DFT code's difference from it on single points in r²SCAN. The HSE06 value comes from the same code and supercells as its levels, with no dispersion forces. The rev-vdW-DF2 value comes from single points in VASP on r²SCAN's structures and spins, at each charge within 0.5 eV of the lowest in r²SCAN. HSE06's and rev-vdW-DF2's formation energies haven't been checked against measurements.", "r²SCAN": {"program": "VASP, shifted towards our DFT code", "charge": 1, "energy_eV": 4.82}, "HSE06": {"program": "our DFT code", "charge": 1, "energy_eV": 4.7, "by_charge_with_fermi_level_at_valence_band_top_eV": {"+1": 4.43, "0": 4.93}}, "rev-vdW-DF2": {"program": "VASP, shifted towards our DFT code", "charge": 1, "energy_eV": 4.81}, "agreement": {"on_the_sign": "they agree", "spread_eV": 0.12, "spread_as_percent_of_the_mean_size": 3}}, "explaining_quantities": {"about": "These are for the first supercell, and the charges that came out stable, except those whose energy is only an estimate. Each functional relaxes from the last one's structure, and stops once it's predicted to gain under 8 meV more (16 in r²SCAN, after its first step), so distances may be a few hundredths of an Å off its own minimum, or still the last one's. One k-point can split bonds that should be equal, by as much as 6% for a soft centre in a narrow gap, and so a splitting of that size doesn't show a real distortion. A guest's move off its site may be false too. Orbitals are Kohn–Sham ones at the supercell's one k-point, which misses the band edges, and count from that functional's own valence-band top with no correction for the cell's charge, so they aren't transition levels. The nearest atoms needn't all be bonded.", "host_band_edges_on_r²SCAN's_structure_with_the_mean_potentials_aligned": {"r²SCAN": {"valence_band_top_eV": 0.0, "conduction_band_bottom_eV": 0.16}, "HSE06": {"valence_band_top_eV": -0.21, "conduction_band_bottom_eV": 0.32}}, "host_static_permittivity_in_r²SCAN_principal_values": [47.0, 55.0, 55.0], "r²SCAN": {"moments_and_shares": "within VASP's atomic spheres", "nearest_atoms_of_the_replaced_atom_Å": {"Si": [2.54, 2.56, 2.6, 2.66, 2.68, 3.14, 3.15], "Mo": [2.56, 2.57, 2.63, 2.64, 2.67]}, "by_charge": {"+1": {"no_atom_moved_in_this_functional": true, "nearest_atoms_Å": {"Mo": [2.66, 2.67, 2.71, 2.71, 2.76], "Si": [2.71, 2.72, 2.73, 2.79, 2.8, 3.15, 3.15]}, "guest_off_its_site_Å": 0.02, "largest_move_of_a_host_atom_Å": 0.18, "the_cell's_moment_μB": 0, "highest_filled_orbital": {"eV": -0.36, "percent_on_the_guest": 0}, "lowest_empty_orbital": {"eV": 0.45, "percent_on_the_guest": 3}}}}, "HSE06": {"moments_and_shares": "Hirshfeld's and Voronoi's, in our DFT code", "nearest_atoms_of_the_replaced_atom_Å": {"Si": [2.54, 2.56, 2.6, 2.66, 2.68, 3.14, 3.15], "Mo": [2.56, 2.57, 2.63, 2.64, 2.67]}, "by_charge": {"+1": {"no_atom_moved_in_this_functional": true, "nearest_atoms_Å": {"Mo": [2.66, 2.67, 2.71, 2.71, 2.76], "Si": [2.71, 2.72, 2.73, 2.79, 2.8, 3.15, 3.15]}, "guest_off_its_site_Å": 0.02, "largest_move_of_a_host_atom_Å": 0.18, "the_cell's_moment_μB": 0, "highest_filled_orbital": {"eV": -0.4, "percent_on_the_guest": 0}, "lowest_empty_orbital": {"eV": 0.82, "percent_on_the_guest": 3}}, "0": {"nearest_atoms_Å": {"Mo": [2.68, 2.69, 2.73, 2.74, 2.77], "Si": [2.71, 2.71, 2.73, 2.78, 2.8, 3.14, 3.16]}, "guest_off_its_site_Å": 0.03, "largest_move_of_a_host_atom_Å": 0.17, "the_cell's_moment_μB": 1, "moment_on_the_guest_μB": 0.03, "highest_filled_orbital": {"eV": 0.35, "percent_on_the_guest": 3}, "lowest_empty_orbital": {"eV": 0.8, "percent_on_the_guest": 3}}}}, "DD-RSH-CAM": {"moments_and_shares": "Hirshfeld's and Voronoi's, in our DFT code", "nearest_atoms_of_the_replaced_atom_Å": {"Si": [2.54, 2.56, 2.6, 2.66, 2.68, 3.14, 3.15], "Mo": [2.56, 2.57, 2.63, 2.64, 2.67]}, "by_charge": {"+1": {"no_atom_moved_in_this_functional": true, "nearest_atoms_Å": {"Mo": [2.66, 2.67, 2.71, 2.71, 2.76], "Si": [2.71, 2.72, 2.73, 2.79, 2.8, 3.15, 3.15]}, "guest_off_its_site_Å": 0.02, "largest_move_of_a_host_atom_Å": 0.18, "the_cell's_moment_μB": 0, "highest_filled_orbital": {"eV": -0.39, "percent_on_the_guest": 0}, "lowest_empty_orbital": {"eV": 0.63, "percent_on_the_guest": 2}}}}}, "structure": {"host": {"relaxed_in": "r²SCAN", "relaxed_by": "our DFT code", "cell": {"a": 4.584, "c": 6.577}, "sites": [["Mo", "3c", 0.5, 0, 0], ["Si", "6i", 0.1639, 0.3278, 0]], "starting_structure": "a calculated one from the Materials Project"}, "defect_in_r²SCAN": {"supercell_vectors_Å": [[0.0, -7.94, -6.577], [0.0, -7.94, 6.577], [-9.168, 0.0, -6.577]], "the_16_nearest_atoms_from_the_guest_by_charge_Å": {"+1": [["Mo", 1.19, 0.73, 2.26], ["Mo", -1.21, 0.73, -2.27], ["Mo", 2.36, -1.32, 0.0], ["Mo", -2.36, -1.33, 0.0], ["Si", 1.21, -0.68, -2.33], ["Si", -1.23, -0.69, 2.33], ["Si", -0.02, -2.73, 0.0], ["Mo", 0.0, 2.76, 0.01], ["Si", 2.38, 1.45, 0.02], ["Si", -2.4, 1.45, -0.02], ["Si", 1.14, -1.95, 2.2], ["Si", -1.14, -1.94, -2.2], ["Si", 1.17, 2.05, -2.2], ["Si", -1.17, 2.05, 2.2], ["Mo", 1.15, -3.27, -2.2], ["Mo", -1.16, -3.26, 2.2]]}}}, "notes": {"on all the methods": ["Charges from +1 to −1 were calculated, in a supercell of 72 atoms whose images lie 10.3 Å apart. There, at one mean-value k-point, away from Γ, VASP relaxed 27 defect structures with PBEsol, and then, with r²SCAN, the best at each charge that the defect held. A relaxation stops, often at its first step in the second functional, once it is predicted to gain under 4 meV more in the first or 8 meV in the second (16 after its first step), and that gain is counted. One that runs out of steps may have up to 50 meV left. The size correction (after Kumagai and Oba) uses a static permittivity of 47 to 55 by axis. That permittivity may not be converged. Of the structures in PBEsol, 12 began from random distortions, at charges of +1, 0 and −1. Where PBEsol left other forms near the best there, the lowest few were relaxed in r²SCAN too. That stage found no clearly lower state that is counted.", "Spin–orbit coupling is left out, and could move a level in the 6p shell of Bi by half an eV or more, though hardly one in its 6s shell. At a charge of −1 the extra electrons spread widely from each of the search's usual starting structures that settled in PBEsol, whose conduction band lies too low. So four distorted starting structures were relaxed again at a k-point where that band lies 0.08 eV higher. None gave a settled structure with those electrons localised in the gap. A DX centre isn't ruled out.", "Only the nearest neighbours are listed, so longer bonds may be left out.", "Every value leaves out spin–orbit coupling, which in r²SCAN hardly changes the host's gap.", "The host was relaxed with its symmetry kept. On a coarser k-mesh that both codes took, VASP's gap with the supercell's PAW files differs from our DFT code's in HSE06 by +0.002 eV (+0.4%), and in DD-RSH-CAM by −0.005 eV (−1.4%).", "DD-RSH-CAM's share of exact exchange comes from the electronic permittivity in r²SCAN, and wasn't made self-consistent. Fitted to the screening in the random-phase approximation on r²SCAN's bands, its inverse range is 1.50 Å⁻¹.", "The search can still miss a lower structure. In 91 settled defects of a random sample, twelve further random starting structures at each charge that they held lowered the least energy at some Fermi level by over 0.1 eV in 11, in r²SCAN's first supercell. The median of those falls was 0.4 eV (17% of the gap), and the largest 1.9 eV. Counting unstable charges too, 27 of 424 states fell by over 0.1 eV. This record's values include no such further random structures.", "To scale any error here, 0.1 eV is 19% of this crystal's gap in HSE06. The tests and other runs of ours that the methods' notes cite mostly used earlier builds of the programs."], "on r²SCAN": ["Aligned by the mean electrostatic potential, HSE06's valence-band top lies 0.21 eV below r²SCAN's, and its conduction-band bottom 0.16 eV above r²SCAN's, whose gap is 0.16 eV with the supercell's settings. Unless it is said below, a deep level stays put while those edges move, so its depth changes by that edge's shift.", "With r²SCAN, VASP also relaxed the states that are stable or nearly so in a larger supercell, of 162 atoms whose images lie 13.2 Å apart, and corrected them likewise. That changed their energies by −0.04 eV at +1 and −0.12 eV at 0. In that cell they and the perfect crystal were last relaxed with four k-points in place of one, which by itself changed their energies by up to 0.01 eV, except that a state with a trapped or a widely spread carrier kept one, and takes that change from a state without it. The results include those changes, while the structures are the first cell's. Any other charge takes the change of the nearest one that was repeated. Counting from the valence-band top, the first cell alone gave (+1/0) shallow, under 0.01 eV from the conduction-band bottom by a hydrogen-like model.", "The level (+1/0) is shallow: no deeper state of its electron was found by a search that began in PBEsol, and a hydrogen-like model with a calculated band mass of 0.42 free-electron masses binds it by under 0.01 eV.", "At a charge of +1, it has 5 Mo at 2.66 to 2.76 Å and 9 Si at 2.71 to 3.23 Å, where Si had 9 Si at 2.55 to 3.20 Å and 5 Mo at 2.57 to 2.67 Å.", "With the Fermi level at the valence-band top, the formation energy is 5.46 eV at a charge of −1. By these runs that charge is never stable, and in a larger cell the defect may not keep it.", "The chemical potentials rest on energies at 0 K in r²SCAN, by our DFT code, of the elements, the host and any competing phases, each relaxed within its symmetry and searched for lower magnetic states in small cells. Those phases were picked from lists of known and predicted crystals by earlier calculations and learned potentials' estimates, so one may have been missed. Unmeasured cells that seem to be only the host with a little of the guest weren't counted."], "on HSE06": ["Our DFT code then relaxed the perfect cell and three of the defect's structures in HSE06, on the same lattice. The perfect cell's atoms hardly moved. The valence-band top and the gap of 0.54 eV are HSE06's by our DFT code for the crystal's own cell, whose atoms were relaxed likewise, but on a k-mesh and with its symmetry kept. That hardly changed the gap.", "A carrier is widely spread in the hybrid. Such an electron's level is less sure.", "At each structure's end our DFT code searched for a lower electronic state, with the net spin free. The atoms were held in that search, so it can miss a state that is lower only once they have moved. For the states that count it found none more than 0.03 eV lower.", "With r²SCAN, VASP also relaxed the states that are stable or nearly so in a larger supercell, of 162 atoms whose images lie 13.2 Å apart, and corrected them likewise. That changed their energies by −0.04 eV at +1 and −0.12 eV at 0. In that cell they and the perfect crystal were last relaxed with four k-points in place of one, which by itself changed their energies by up to 0.01 eV, except that a state with a trapped or a widely spread carrier kept one, and takes that change from a state without it. HSE06 wasn't run in that cell, and its energies at those charges are given the same changes. Any other charge takes the change of the nearest one that was repeated.", "As the Fermi level rises through the gap, the defect's charge goes from +1 to 0. (+1/0) lies 0.50 eV above the valence-band top and 0.03 eV below the conduction-band bottom. No negative state was found to be stable in the gap (though the crossing (0/−1) lies only 0.03 eV inside the conduction band).", "Counting from the valence-band top, the study from r²SCAN's energies, in the same gap, has (+1/0) shallow, under 0.01 eV from the conduction-band bottom by a hydrogen-like model.", "At a charge of +1, it has 5 Mo at 2.66 to 2.76 Å and 9 Si at 2.71 to 3.23 Å, where Si had 9 Si at 2.55 to 3.20 Å and 5 Mo at 2.57 to 2.67 Å. At a charge of 0, with one unpaired electron and 35% of the atoms' spin on three Mo, it has 5 Mo at 2.68 to 2.77 Å and 9 Si at 2.71 to 3.23 Å, where Si had 9 Si at 2.55 to 3.20 Å and 5 Mo at 2.57 to 2.67 Å.", "The defect's own relaxation in HSE06 gained 0.00 eV at +1, 0.01 eV at 0 and 0.03 eV at −1. At a charge of 0 a carrier has a wide orbital, which in so small a cell gains up to 0.14 eV too much by exchange with itself, so it may be bound that much less."], "on DD-RSH-CAM": ["Our DFT code then relaxed the perfect cell and three of the defect's structures in DD-RSH-CAM, on the same lattice. The perfect cell's atoms hardly moved. The valence-band top and the gap of 0.36 eV are DD-RSH-CAM's by our DFT code for the crystal's own cell, whose atoms were relaxed likewise, but on a k-mesh and with its symmetry kept. That hardly changed the gap. DD-RSH-CAM's share of exact exchange falls from 100% at short range to 4% at long range, which is the inverse of the crystal's electronic permittivity, and is half way between at 0.3 Å. Where a band edge is made of d levels whose shell isn't full, DD-RSH-CAM's gap can be far too wide: by 1 to 3 eV in the monoxides from MnO to NiO (Liu et al., 2020, J. Phys.: Condens. Matter 32, 015502). In our tests it is 0.7 eV too wide in TiO₂, whose shell is empty, and in LiCoO₂, whose cobalt has no moment, it is 6.5 eV where HSE06 gives 4.2.", "At each structure's end our DFT code searched for a lower electronic state, with the net spin free. The atoms were held in that search, so it can miss a state that is lower only once they have moved. For the states that count it found none more than 0.03 eV lower.", "With r²SCAN, VASP also relaxed the states that are stable or nearly so in a larger supercell, of 162 atoms whose images lie 13.2 Å apart, and corrected them likewise. That changed their energies by −0.04 eV at +1 and −0.12 eV at 0. In that cell they and the perfect crystal were last relaxed with four k-points in place of one, which by itself changed their energies by up to 0.01 eV, except that a state with a trapped or a widely spread carrier kept one, and takes that change from a state without it. DD-RSH-CAM wasn't run in that cell, and its energies at those charges are given the same changes. Any other charge takes the change of the nearest one that was repeated.", "As the Fermi level rises through the gap, the defect's charge goes from +1 to 0. (+1/0) is shallow: no deeper state of its electron was found, and a hydrogen-like model with a calculated band mass of 0.42 free-electron masses binds it by under 0.01 eV. No negative state was found to be stable in the gap (though the crossing (+1/−1) lies only 0.05 eV inside the conduction band).", "Counting from the valence-band top, the study from r²SCAN's energies, in HSE06's gap of 0.5 eV, has (+1/0) shallow, under 0.01 eV from the conduction-band bottom by a hydrogen-like model.", "At a charge of +1, it has 5 Mo at 2.66 to 2.76 Å and 9 Si at 2.71 to 3.23 Å, where Si had 9 Si at 2.55 to 3.20 Å and 5 Mo at 2.57 to 2.67 Å.", "The defect's own relaxation in DD-RSH-CAM gained 0.00 eV at +1, 0.00 eV at 0 and 0.01 eV at −1.", "A shallow level's depth isn't the hybrid's own, since the model takes the mass and permittivity that the study in r²SCAN used."]}, "run_times": ["HSE06 single point, with a search for lower states, in our DFT code (72 atoms): 204 s on 8 vCPUs (AMD EPYC).", "HSE06 relaxation, with a search for lower states, in our DFT code, 4 runs (72 atoms): 83 to 587 s each on 8 vCPUs (AMD EPYC, Intel Xeon).", "HSE06 band edges of the host in our DFT code, 2 runs (9 atoms): 5 to 23 s each on 16 vCPUs (AMD EPYC, Intel Xeon).", "HSE06 relaxation of the host's own cell in our DFT code (9 atoms): 14 s on 8 vCPUs (AMD EPYC).", "DD-RSH-CAM single point, with a search for lower states, in our DFT code (72 atoms): 238 s on 8 vCPUs (AMD EPYC).", "DD-RSH-CAM relaxation, with a search for lower states, in our DFT code, 4 runs (72 atoms): 83 to 1,126 s each on 8 vCPUs (AMD EPYC, Intel Xeon).", "DD-RSH-CAM band edges of the host in our DFT code (9 atoms): 10 s on 16 vCPUs (AMD EPYC).", "DD-RSH-CAM relaxation of the host's own cell in our DFT code (9 atoms): 30 s on 8 vCPUs (Intel Xeon).", "DD-RSH-CAM band edges of the host in our DFT code (9 atoms): 13 s on 8 vCPUs (AMD EPYC).", "HSE06 single point of a reference in our DFT code, 2 runs (2 atoms): 7 to 16 s each on 8 vCPUs (AMD EPYC).", "r²SCAN single point, with a search for lower states, in our DFT code, 2 runs (72 atoms): 38 to 139 s each on 8 vCPUs (AMD EPYC, Intel Xeon).", "r²SCAN single point of a reference in our DFT code, 2 runs (2 atoms): 3 to 16 s each on 8 vCPUs (AMD EPYC, Intel Xeon)."]}